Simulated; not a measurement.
{"formula": "V4S9Br4", "space_group": "P4/nmm", "property": "one free layer's structure and bands, and the energy to peel it off the crystal", "method": {"name": "r²SCAN+rVV10, with HSE06 for the gap that is marked so", "program": "dft", "known_error": "Layers with moments or a Hubbard U are all but untested against measurement, and in our tests of r²SCAN+rVV10 on others its exfoliation energies lay within the wide scatter of measurements for three crystals and 35% under the one measurement for a fourth, the gaps of 11 monolayers were on average a fifth narrower than tunnelling spectra give on a substrate (which itself narrows them), and the ionisation energies of three dichalcogenides were within 0.15 eV of the usual values on a substrate, so that with the narrow gaps their affinities came out 0.4 to 0.6 eV too large, while wide-gap BN's ionisation energy was 1.5 eV too small. Those tests were all without HSE06."}, "notes": ["X lies along the layer's a, and Y along its b.", "The layer's values leave out spin–orbit coupling.", "The free layer keeps the order of spins that it has within the crystal, and no other was tried.", "The crystal's spins or orbitals distort it. The bulk structure given here averages that out, but the layer keeps it, and its strain and contacts are counted from the distorted crystal.", "The shortest contact between the crystal's layers is S–Br.", "The layer was relaxed with about 14 Å of vacuum between its images, keeping its symmetry, and wasn't tested for distortions or unstable vibrations. Its cell is converged to about 0.3% by its stress, with any steps made between relaxations in fixed cells.", "The space group and the ground state are the bulk crystal's, as are the sizes of the errors in the later notes, though their warnings about the method hold for the layer too.", "The remaining notes are on the crystal's structure and ground state.", "Without a U, the gap in r²SCAN+rVV10 of a compound with moments on an open d shell can be several times too narrow.", "r²SCAN+rVV10 can choose the wrong magnetic order, or give one to a crystal that really has none."], "caution": "Some of these results are doubtful; see the notes after them.", "values": {"exfoliation_energy_meV_per_Å2": 12.7, "exfoliation_energy_meV_per_atom": 45, "layer_band_gap_eV": 0.94, "layer_gap_is_direct": true, "layer_valence_top_at": "Y", "layer_conduction_bottom_at": "Y", "layer_band_gap_hse06_eV": 1.66, "layer_ionisation_energy_eV": 5.77, "layer_electron_affinity_eV": 4.83, "layer_magnetic_order": "antiferromagnetic", "layer_thickness_between_outermost_nuclei_Å": 5.03, "layer_strain_when_freed_percent": {"least": 0.1, "greatest": 0.2}, "layer_spacing_in_the_crystal_Å": 7.02, "shortest_contact_between_layers_Å": 3.65}, "structure": {"free_layer": {"layer_group_in_its_standard_setting": "pmmn", "cell": {"a": 10.934, "b": 10.937, "gamma": 90.0}, "columns": ["element", "x", "y", "height_Å", "moment_within_its_sphere_μB"], "atoms": [["V", 0.113, 0.1088, -0.867, -1.28], ["V", 0.113, 0.3912, -0.867, 1.28], ["V", 0.387, 0.1088, -0.867, -1.28], ["V", 0.387, 0.3912, -0.867, 1.28], ["V", 0.613, 0.6088, 0.867, 1.28], ["V", 0.613, 0.8912, 0.867, -1.28], ["V", 0.887, 0.6088, 0.867, 1.28], ["V", 0.887, 0.8912, 0.867, -1.28], ["S", 0.0404, 0.25, -2.514, 0.0], ["S", 0.4596, 0.25, -2.514, 0.0], ["S", 0.25, 0.0326, -2.5, 0.05], ["S", 0.25, 0.4674, -2.5, -0.05], ["S", 0.5546, 0.25, -0.781, 0.0], ["S", 0.9454, 0.25, -0.781, 0.0], ["S", 0.25, 0.561, -0.752, -0.06], ["S", 0.25, 0.939, -0.752, 0.06], ["S", 0.75, 0.75, -0.161, 0.0], ["S", 0.25, 0.25, 0.161, 0.0], ["S", 0.75, 0.061, 0.752, 0.06], ["S", 0.75, 0.439, 0.752, -0.06], ["S", 0.0546, 0.75, 0.781, 0.0], ["S", 0.4454, 0.75, 0.781, 0.0], ["S", 0.75, 0.5326, 2.5, -0.05], ["S", 0.75, 0.9674, 2.5, 0.05], ["S", 0.5404, 0.75, 2.514, 0.0], ["S", 0.9596, 0.75, 2.514, 0.0], ["Br", 0.553, 0.5501, -1.572, -0.02], ["Br", 0.553, 0.9499, -1.572, 0.02], ["Br", 0.947, 0.5501, -1.572, -0.02], ["Br", 0.947, 0.9499, -1.572, 0.02], ["Br", 0.053, 0.0501, 1.572, 0.02], ["Br", 0.053, 0.4499, 1.572, -0.02], ["Br", 0.447, 0.0501, 1.572, 0.02], ["Br", 0.447, 0.4499, 1.572, -0.02]], "relaxed_in": "r²SCAN+rVV10"}, "bulk_crystal": {"origin_choice": 2, "cell": {"a": 10.92, "c": 7.021}, "sites": [["V", "8j", 0.1111, 0.1111, 0.1252], ["S", "2c", 0.25, 0.25, 0.9777], ["S", "8i", 0.25, 0.0354, 0.3588], ["S", "8i", 0.25, 0.5578, 0.1094], ["Br", "8j", 0.0519, 0.0519, 0.7768]], "relaxed_in": "r²SCAN+rVV10", "starting_structure": "a calculated one from the Materials Project"}}, "ground_state": {"method": "r²SCAN+rVV10", "program": "dft", "energy_above_hull_meV_per_atom": 0, "magnetic_order": "antiferromagnetic"}, "notes_on_the_results": {"notes": ["Where the edges lie is less sure than the gap, since other valleys may come close.", "In HSE06, by the DFT code, at the same positions and without spin–orbit coupling, the layer's gap is 1.66 eV. The crystal's gap in HSE06 is 1.67 eV.", "The remaining notes are on the crystal's structure and ground state.", "In its magnetic order, a distortion shifts atoms by up to 0.03 Å, which is averaged out in the structure that is given."]}, "run_times": {"this_property": ["r²SCAN+rVV10 single point, 10 runs (34 atoms, spin-polarised): from 22 s (9 k-points, cell with vacuum) to 43 s (54 k-points) on 16 vCPUs (AMD EPYC), summing to 5.6 min.", "r²SCAN+rVV10 relaxation in a fixed cell, 5 runs (34 atoms, 9 k-points, spin-polarised, cell with vacuum): from 36 s to 51 s (both of those: 5 steps) on 16 vCPUs (AMD EPYC), summing to 3.6 min.", "r²SCAN+rVV10 single point with band energies, 2 runs (34 atoms, 9 k-points, spin-polarised, cell with vacuum): 3.8 min (bands at 76 k-points) and 4.0 min (bands at 95 k-points) on 16 vCPUs (AMD EPYC).", "HSE06 single point with band energies, 2 runs (34 atoms, bands at 1 k-point, spin-polarised): 59 s (12 k-points) and 75 s (4 k-points, cell with vacuum) on 32 vCPUs (AMD EPYC).", "Together these used 5.7 vCPU-hours."]}}